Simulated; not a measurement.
{"formula": "Ti12In3Sn", "space_group": "Pmmm", "property": "magnetic ground state among collinear orders", "method": {"name": "r²SCAN", "program": "dft", "known_error": "On metals with no moment on V to Ni or in an f shell in our tests, it told rightly whether a magnet has a net moment or is an antiferromagnet in 4 of 7, gave moments to 7 of 18 that have no magnetic order, and made weak magnets' moments several times too large. Its competing phases and elements may have used any of our builds. Put on one zero, their energies agreed within 0.13 meV per atom in nine of ten, but about one magnetic run in fifty ended in another state."}, "notes": ["The moments are spins alone, and a site's is that within a sphere whose radius is about 0.4 of its atom's shortest bond.", "A label such as Ti1 counts that element's sites, in the structure's order.", "The polarisation is averaged over about 0.1 eV.", "r²SCAN can give a metal moments that are too large, or that the real one lacks, and can choose the wrong order."], "caution": "Some of these results are doubtful; see the notes after them.", "structure": {"cell": {"a": 5.28, "b": 5.276, "c": 10.556}, "sites": [["Ti", "2i", 0.2497, 0, 0], ["Ti", "2j", 0.2502, 0, 0.5], ["Ti", "2r", 0, 0.5, 0.1248], ["Ti", "2r", 0, 0.5, 0.3752], ["Ti", "4v", 0.5, 0.25, 0.2501], ["In", "1f", 0.5, 0.5, 0], ["In", "2q", 0, 0, 0.2504], ["Sn", "1h", 0.5, 0.5, 0.5]], "relaxed_in": "r²SCAN", "starting_structure": "a calculated one from the Alexandria database"}, "values": {"magnetic_order": "ferromagnetic", "kind_of_order_is_decided_in_this_method": false, "net_moment_μB_per_formula_unit": 13.87, "magnetisation_T": 0.55, "site_moments_μB": {"Ti1": 0.8, "Ti2": 0.82, "Ti3": 0.8, "Ti4": 0.82, "Ti5": 0.81, "In1": -0.03, "In2": -0.03, "Sn": -0.05}, "spin_polarisation_at_fermi_level_percent": 25, "list_of_orders": [{"order": "parallel spins", "energy_meV_per_magnetic_atom": 0}, {"order": "spins opposed in all of the Ti4–Ti4 pairs at 2.63 Å, none of the Ti3–Ti3 pairs at 2.64 Å, half of the Ti5–Ti5 pairs at 2.64 Å and all of the Ti3–Ti4 pairs at 2.64 Å (0.3 to 0.9 μB on only 2/3 of the Ti)", "energy_meV_per_magnetic_atom": 3.4}, {"order": "spins opposed in none of the Ti4–Ti4 pairs at 2.63 Å, all of the Ti3–Ti3 pairs at 2.64 Å, half of the Ti5–Ti5 pairs at 2.64 Å and all of the Ti3–Ti4 pairs at 2.64 Å (0.4 to 0.8 μB on only 2/3 of the Ti)", "energy_meV_per_magnetic_atom": 5.7}]}, "ground_state": {"method": "r²SCAN", "program": "dft", "energy_above_hull_meV_per_atom": 14}, "notes_on_the_results": {"notes": ["By their coarse meshes of k-points, the list's energies can be several meV off.", "The magnetic order is undecided, since the lowest states are too close to rank with confidence. One of them has opposed spins and no net moment, and the values are for another.", "This is the lowest state found from 45 collinear starts. The list's distances and energies, per Ti, are from rougher runs with fewer k-points, on the structure relaxed from parallel spins. With the two compared states relaxed and with the full k-points, the best other state lies 0.9 meV per Ti higher. The list leaves out further states, from +8.2 up.", "Its bands and formation energy have no values with spin–orbit coupling, since the further runs for that didn't find the crystal's magnetic state again.", "The sizes of their spin moments in μB with the coupling, and in brackets without it, are: Ti 0.10 to 0.74 (0.10 to 0.74), net 1.32 (1.33) per formula unit."]}}